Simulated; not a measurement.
{"formula": "Ba2InO3Cl", "space_group": "P4/nmm", "property": "relaxed structure and formation energy", "method": {"name": "r²SCAN", "program": "dft", "known_error": "On oxides and halides in our tests, it missed measured formation enthalpies by 0.07 eV per atom and volumes by 1% on average. Its competing phases and elements may have used one too. Put on one zero, their energies agreed within 0.13 meV per atom in nine of ten, but about one magnetic run in fifty ended in another state."}, "notes": ["A learned potential took the relaxation's first steps, and DFT finished it. No distortion of lower symmetry was looked for, except any that an order of spins or orbitals brings, so the crystal may be unstable against one.", "The hull is built from a list of measured and predicted phases of these elements, in the same method. Most of those were relaxed by a learned potential and then loosely by DFT, which in a few left the potential's cell as it was.", "A label such as Ba1 counts that element's sites, in the structure's order.", "The formation energy is relative to bcc Ba, tetragonal In, O₂ molecules and Cl₂ molecules.", "Our list of phases has no other structure of this formula, so none was compared.", "The gap in r²SCAN is typically 20 to 30% too narrow, by our tests."], "structure": {"origin_choice": 2, "cell": {"a": 4.238, "c": 15.067}, "sites": [["Ba", "2c", 0.25, 0.25, 0.0946], ["Ba", "2c", 0.25, 0.25, 0.3511], ["In", "2c", 0.25, 0.25, 0.7868], ["O", "2c", 0.25, 0.25, 0.9255], ["O", "4f", 0.75, 0.25, 0.237], ["Cl", "2c", 0.25, 0.25, 0.5751]], "relaxed_in": "r²SCAN", "before_relaxation": {"source": "a calculated one from the Materials Project", "space_group": "P4/nmm", "origin_choice": 2, "cell": {"a": 4.288, "c": 15.271}, "sites": [["Ba", "2c", 0.25, 0.25, 0.0948], ["Ba", "2c", 0.25, 0.25, 0.3525], ["In", "2c", 0.25, 0.25, 0.7866], ["O", "2c", 0.25, 0.25, 0.9253], ["O", "4f", 0.75, 0.25, 0.2381], ["Cl", "2c", 0.25, 0.25, 0.5744]]}}, "values": {"formation_energy_eV_per_atom": -2.587, "energy_above_hull_meV_per_atom": 0, "cohesive_energy_eV_per_atom": 4.91, "band_gap_eV": 2.65, "gap_is_direct": false, "least_direct_gap_eV": 3.2, "density_g_per_cm3": 5.8, "volume_Å3_per_atom": 19.33, "magnetic_order": "none", "dimensions_of_bonding": 3, "is_polar": false, "nearest_neighbours_Å": {"In–O": 2.09, "Ba–O": 2.55, "In–Cl": 3.19}, "neighbours": {"Ba1": "9 O (1 at 2.55 and 8 at 3.01 Å)", "Ba2": "4 O at 2.73 Å and 5 Cl (4 at 3.20 and 1 at 3.37 Å)", "In": "5 O (1 at 2.09 and 4 at 2.15 Å) and 1 Cl at 3.19 Å [InO₅ square pyramid]", "O1": "1 In at 2.09 Å and 5 Ba (1 at 2.55 and 4 at 3.01 Å)", "O2": "2 In at 2.15 Å (161° apart) and 4 Ba (2 at 2.73 and 2 at 3.01 Å)", "Cl": "1 In at 3.19 Å and 5 Ba (4 at 3.20 and 1 at 3.37 Å)"}, "shortest_distances_of_other_pairs_Å": {"Ba–In": 3.49, "Ba–Ba": 3.86}, "lowest_mixture_of_other_formulas": [{"formula": "Ba3In2O5Cl2", "space_group": "I4/mmm", "share_of_atoms": 0.857, "formation_energy_eV_per_atom": -2.522, "structure_is_from": "the Materials Project"}, {"formula": "BaO", "space_group": "Fm-3m", "share_of_atoms": 0.143, "formation_energy_eV_per_atom": -2.759, "structure_is_from": "the Materials Project"}], "energy_above_that_mixture_meV_per_atom": -32}, "notes_on_the_results": {"notes": ["Through its 9 O, Ba1 shares faces with 5 Ba and 4 In, edges with 4 Ba, and corners with 8 Ba and 1 In. Through its 4 O and 5 Cl, Ba2 shares faces with 5 Ba and 4 In, edges with 4 Ba, and corners with 8 Ba and 1 In. Through its 5 O and 1 Cl, In shares faces with 8 Ba, and corners with 2 Ba and 4 In (In–O–In 161°).", "The relaxed crystal is itself among the listed phases, one from the Materials Project, and the Materials Project or the COD lists a sample in its space group.", "No moments survive from a start with parallel spins.", "The band gap is indirect, from A to Γ. The least direct gap lies at Γ."]}, "run_times": {"relaxation_and_ground_state": ["r²SCAN single point, 2 runs (14 atoms): 10 s (32 k-points, spin-polarised) and 11 s (243 k-points) on 4 vCPUs (AMD EPYC).", "r²SCAN relaxation (14 atoms, 32 k-points, 5 steps): 9 s on 4 vCPUs (AMD EPYC).", "r²SCAN single point with band energies, 2 runs (14 atoms, 32 k-points): 9 s (bands at 13 k-points) and 15 s (bands at 43 k-points) on 4 vCPUs (AMD EPYC).", "Together these used 3.6 vCPU-minutes."]}}